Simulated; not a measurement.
{"formula": "Sc3MgO", "space_group": "Cmcm", "property": "Bader charges", "method": {"name": "r²SCAN, with Bader's analysis of the density", "program": "our DFT code", "known_error": "In our tests on over 100 crystals, our DFT code's and VASP's mean charges of an element differed by 0.01 e in the median, and by about 0.3 e at most, in perchlorates, where our DFT code's match a calculation with all the electrons."}, "notes": ["Sites are numbered by element in the order of the structure's list, and are given only where an element's atoms differ by 0.05 e or more.", "A Bader charge is not an oxidation state: in a salt it's usually smaller, and in an alloy it also counts how the atoms share the space.", "Our own script averages the atoms' charges, and gives any maximum of the density on a bond between two like atoms of a non-metal or metalloid to those atoms.", "Electrons between the atoms, as in an electride, count as an atom's unless the density has a maximum there."], "values": {"mean_charges_e": {"Sc": 0.67, "Mg": -0.41, "O": -1.59}, "charges_of_unlike_sites_e": {"Sc1": -0.01, "Sc2": 1.01}, "mean_basin_volumes_Å3": {"Sc": 18.7, "Mg": 23.3, "O": 12.8}}, "structure": {"cell": {"a": 3.311, "b": 12.385, "c": 8.992}, "sites": [["Sc", "4c", 0, 0.0333, 0.25], ["Sc", "8f", 0, 0.382, 0.0385], ["Mg", "4c", 0, 0.7409, 0.25], ["O", "4a", 0, 0, 0]], "relaxed_in": "r²SCAN", "starting_structure": "a calculated one from the Alexandria database"}, "ground_state": {"method": "r²SCAN", "program": "our DFT code", "energy_above_hull_meV_per_atom": 58, "magnetic_order": "none"}, "notes_on_the_results": {"notes": ["The remaining notes are on the crystal's structure and ground state.", "The crystal lies 58 meV per atom above another structure of this formula, one from OQMD in space group Pm-3m."]}, "run_times": {"this_property": ["Our DFT code, r²SCAN single point with Bader charges (10 atoms, 480 k-points): 71 s on 4 vCPUs (AMD EPYC)."]}}